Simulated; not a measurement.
{"formula": "TiSnS4", "space_group": "C2/m", "property": "optical response and colour of a metal", "method": {"name": "r²SCAN+rVV10", "program": "dft", "known_error": "In our tests on 21 metals, its reflectance near 633 nm missed the measured one by 4 percentage points in the median, but by 19 to 28 in copper, TiN and AuAl₂, and in an earlier test by 38 in VN."}, "notes": ["The spectrum is that of independent particles, without local fields or spin–orbit coupling. The free electrons' damping isn't calculated, but taken as 0.1 eV. The transitions between bands are smeared by 0.1 eV, and their lifetimes, which would smooth peaks and dips, are left out.", "A reflectance is a flat surface's at normal incidence, and the colour is that of its mirror reflection in daylight. They and ε are means over polarisations. The film is free-standing and has that mean ε, and the sunlight is AM1.5G. The sphere is far smaller than the wavelength, and a value for a range is a mean over photon energy. The dip is the lowest clear local minimum from 390 to 750 nm, and its place is only rough.", "Local fields would change ε most for light polarised perpendicular to its layers."], "caution": "Some of these results are doubtful; see the notes after them.", "values": {"unscreened_plasma_energy_of_free_electrons_eV": null, "polarisation_of_plasmon_and_onset": "none, as they are those of the mean ε", "lowest_plasmon_eV": null, "interband_onset_eV": 0.98, "reflectance_percent": {"450 nm": 26, "550 nm": 35, "633 nm": 35, "650 nm": 34}, "permittivity_at_633_nm": {"ε1": 10, "ε2": 8.0}, "dip_in_reflectance": {"wavelength_nm": 450, "reflectance_percent": 26}, "interband_ε2": {"0.5 eV": 0.02, "0.75 eV": 0.16, "1 eV": 1.2, "1.25 eV": 8.0, "1.5 eV": 9.0, "2 eV": 8.9, "3 eV": 4.8, "5 eV": 5.9}, "colour_CIELAB": {"L*": 65, "a*": 0, "b*": 11, "C*": 11}, "sunlight_absorbed_by_an_opaque_piece_percent": 66, "daylight_through_a_10_nm_film_percent": 44, "width_of_hyperbolic_range_eV": 0.0, "absorption_of_a_small_sphere_in_water_um2_per_um3": {"400 to 700 nm": 11, "700 to 1350 nm": 2.8}, "mean_interband_ε2_from_800_to_2500_nm": 3.7}, "structure": {"cell": {"a": 13.171, "b": 3.535, "c": 6.238, "beta": 117.33}, "sites": [["Ti", "2a", 0, 0, 0], ["Sn", "2d", 0, 0.5, 0.5], ["S", "4i", 0.1229, 0, 0.4443], ["S", "4i", 0.3801, 0, 0.0343]], "relaxed_in": "r²SCAN+rVV10", "starting_structure": "a calculated one from the Alexandria database"}, "ground_state": {"method": "r²SCAN+rVV10", "program": "dft", "energy_above_hull_meV_per_atom": 74, "magnetic_order": "none"}, "notes_on_the_results": {"notes": ["In this method it is a semimetal, whose few free carriers depend on how the Fermi level is smeared. Their plasma energy comes out about 0.2 eV, which is too rough to count as a value, and the plasmon gets none either.", "Up to 8 eV, the mean ε₂ of the transitions between bands has local peaks of 9.0 at 1.5 eV, 10 at 2.1 eV, 9.2 at 4.2 eV and 8.9 at 6.2 eV. It first reaches 1 at 0.98 eV.", "At 633 nm, by axis, ε is 8.7 + 7.0i at 55° from a, 9.6 + 7.7i at 27° from c and 13 + 9.5i along b. Depending on the polarisation, the reflectance runs from 28 to 38%, a contrast of 10 points.", "Between 0.5 and 5 eV, a small sphere of it in water absorbs with its most prominent peak at 4.92 eV, where its cross-section for each volume is 43 μm² per μm³ and ε is 1.0 + 6.0i for the polarisation that absorbs most. The sphere's plasmon needs ε₁ near −3.5 and a small ε₂.", "From 6.24 eV to 7.02 eV, ε₁ is negative for one polarisation and positive for another. But to count as hyperbolic it has to be larger in size than ε₂ in both, and no such range is 0.05 eV wide. Within that stretch it comes nearest at 6.52 eV, where ε is −2.2 + 7.8i along c and 3.0 + 11i perpendicular to the bc plane.", "The remaining notes are on the crystal's structure and ground state.", "The ground state's bands, in r²SCAN+rVV10, touch or overlap only slightly, and that functional can close a real gap."]}, "run_times": {"this_property": ["r²SCAN+rVV10 single point with independent-particle optics (6 atoms, 480 k-points, 240-point k-mesh for the optics, 68 bands, k·p interpolation between the k-points): 37 s on 4 vCPUs (AMD EPYC)."]}}